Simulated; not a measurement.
{"formula": "Sr2YZn4Si4", "space_group": "Immm", "property": "electric field gradients and quadrupole couplings", "method": {"name": "r²SCAN", "program": "dft", "known_error": "In our tests on 74 crystals, 83 quadrupole couplings of various elements lay typically 10% from the measured ones, and within 25% four times in five, though small ones can be far off."}, "notes": ["The gradients are for atoms at rest. Vzz is the tensor's principal value of largest size. A coupling is the size of eQVzz/h, for the isotope's tabulated quadrupole moment Q (Stone, IAEA, INDC(NDS)-0833, 2021). A site's number counts its element's sites in the structure's order."], "caution": "Some of these results are doubtful; see the notes after them.", "values": {"sites": {"Sr": {"Vzz_1e21_V_per_m2": 1.43, "asymmetry": 0.64, "isotope": "87Sr", "quadrupole_coupling_size_MHz": 10.5, "highest_NQR_line_MHz": 1.7}, "Y": {"Vzz_1e21_V_per_m2": -2.81, "asymmetry": 0.17}, "Zn1": {"Vzz_1e21_V_per_m2": 3.58, "asymmetry": 0.19, "Vzz_axis": "along b", "isotope": "67Zn", "quadrupole_coupling_size_MHz": 10.6, "highest_NQR_line_MHz": 3.15}, "Zn2": {"Vzz_1e21_V_per_m2": -3.03, "asymmetry": 0.29, "Vzz_axis": "along c", "isotope": "67Zn", "quadrupole_coupling_size_MHz": 8.95, "highest_NQR_line_MHz": 2.64}, "Si1": {"Vzz_1e21_V_per_m2": 0.51, "asymmetry": 0.15}, "Si2": {"Vzz_1e21_V_per_m2": -0.4, "asymmetry": 0.91}}}, "structure": {"cell": {"a": 4.191, "b": 4.256, "c": 24.929}, "sites": [["Sr", "4i", 0, 0, 0.1465], ["Y", "2b", 0, 0.5, 0.5], ["Zn", "4i", 0, 0, 0.4063], ["Zn", "4j", 0.5, 0, 0.2502], ["Si", "4i", 0, 0, 0.3073], ["Si", "4j", 0.5, 0, 0.4536]], "relaxed_in": "r²SCAN", "starting_structure": "a calculated one from the Open Quantum Materials Database"}, "ground_state": {"method": "r²SCAN", "program": "dft", "energy_above_hull_meV_per_atom": 20, "magnetic_order": "none"}, "notes_on_the_results": {"notes": ["At Sr, Y, Si1 and Si2, a coarser mesh of k-points may change the gradient by up to a quarter, or by 0.04 × 10²¹ V/m² where it is small.", "Where the asymmetry is near 1, Vzz's sign and axis say little."]}, "run_times": {"this_property": ["r²SCAN single point with electric field gradients (11 atoms, 880 k-points): 15 s on 16 vCPUs (AMD EPYC).", "r²SCAN single point with electric field gradients (11 atoms, 400 k-points): 26 s on 4 vCPUs (AMD EPYC).", "Together these used 5.7 vCPU-minutes."]}}